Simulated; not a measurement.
{"formula": "Ca2YTaN4", "space_group": "P2/m", "property": "electric field gradients and quadrupole couplings", "method": {"name": "r²SCAN", "program": "dft", "known_error": "In our tests on 74 crystals, 83 quadrupole couplings of various elements lay typically 10% from the measured ones, and within 25% four times in five, though small ones can be far off."}, "notes": ["The gradients are for atoms at rest. Vzz is the tensor's principal value of largest size. A coupling is the size of eQVzz/h, for the isotope's tabulated quadrupole moment Q (Stone, IAEA, INDC(NDS)-0833, 2021). A site's number counts its element's sites in the structure's order.", "Spin–orbit coupling is left out, which can move the gradients at and beside Ta. In our tests it moved some heavy elements' by next to nothing, and Bi's in Bi₂Se₃ by over half."], "caution": "Some of these results are doubtful; see the notes after them.", "values": {"sites": {"Ca1": {"Vzz_1e21_V_per_m2": -1.8, "asymmetry": 0.12, "isotope": "43Ca", "quadrupole_coupling_size_MHz": 1.78, "highest_NQR_line_MHz": 0.381}, "Ca2": {"Vzz_1e21_V_per_m2": -2.72, "asymmetry": 0.43, "isotope": "43Ca", "quadrupole_coupling_size_MHz": 2.68, "highest_NQR_line_MHz": 0.564}, "Y": {"Vzz_1e21_V_per_m2": 5.96, "asymmetry": 0.78}, "Ta": {"Vzz_1e21_V_per_m2": -29.4, "asymmetry": 0.22, "isotope": "181Ta", "quadrupole_coupling_size_MHz": 2256, "highest_NQR_line_MHz": 481}, "N1": {"Vzz_1e21_V_per_m2": 1.04, "asymmetry": 0.99, "isotope": "14N", "quadrupole_coupling_size_MHz": 0.514, "highest_NQR_line_MHz": 0.513}, "N2": {"Vzz_1e21_V_per_m2": -2.43, "asymmetry": 0.31, "Vzz_axis": "along its bonds to Ca and Y", "isotope": "14N", "quadrupole_coupling_size_MHz": 1.2, "highest_NQR_line_MHz": 0.992}}}, "structure": {"cell": {"a": 5.795, "b": 3.307, "c": 5.896, "beta": 108.96}, "sites": [["Ca", "1a", 0, 0, 0], ["Ca", "1e", 0.5, 0.5, 0], ["Y", "1f", 0, 0.5, 0.5], ["Ta", "1g", 0.5, 0, 0.5], ["N", "2m", 0.27, 0, 0.7143], ["N", "2n", 0.2816, 0.5, 0.2865]], "relaxed_in": "r²SCAN", "starting_structure": "a calculated one from the Alexandria database"}, "ground_state": {"method": "r²SCAN", "program": "dft", "energy_above_hull_meV_per_atom": 60, "magnetic_order": "none"}, "notes_on_the_results": {"notes": ["By Löwdin's projections, N1's p orbital along the axis of Vzz holds 1.42 electrons, and the two across it 1.43 each on average; N2's p orbital along the axis of Vzz holds 1.47 electrons, and the two across it 1.41 each on average. These counts move charge from anions to cations, so they compare only between sites with like neighbours, and to about 0.03 electron. In our tests an imbalance of under 0.2 electron followed the gradient poorly.", "Where the asymmetry is near 1, Vzz's sign and axis say little.", "The remaining notes are on the crystal's structure and ground state.", "In r²SCAN, a gap as narrow as this crystal's is often half the real one, or less."]}, "run_times": {"this_property": ["r²SCAN single point with electric field gradients (8 atoms, 336 k-points): 15 s on 4 vCPUs (AMD EPYC).", "r²SCAN single point (8 atoms, 336 k-points): 16 s on 4 vCPUs (AMD EPYC).", "Together these used 2.1 vCPU-minutes."]}}